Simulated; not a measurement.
{"formula": "Ta6Zn7", "space_group": "R-3m", "property": "surface energy and work function", "of": {"face": "(1 0 -1 1)", "terminations": ["half a plane of Ta, with 2 Zn at 0.30 Å beneath it as cut", "half a plane of Ta, with Ta at 0.80 Å and Zn at 1.07 Å beneath it as cut"]}, "method": {"name": "r²SCAN on a slab", "program": "dft", "known_error": "In our r²SCAN tests, work functions were 0.2 eV too low on average and up to 0.7 (37 faces of 16 crystals), and five elements' mean surface energies within 21% of measurement; compounds' are untested."}, "notes": ["The surface stress is rough: in our test on one face of a metal, it went from 0.8 to 1.9 N/m with the mesh and the thickness.", "The cut leaves half of one plane on each side, and a face that ends in a whole plane can have very different values.", "The slab's two sides differ, so its energy and stress are their means, and any pair of numbers is in the order of the terminations.", "The slab is bare and stoichiometric. A learned potential (PET-OMat) chose its cut and starting positions, from which r²SCAN relaxed it, with its middle held. A reconstruction may have been missed, and no other thickness was tried.", "The values leave out spin–orbit coupling."], "structure": {"cell": {"a": 5.016, "c": 27.309}, "sites": [["Ta", "6c", 0, 0, 0.1648], ["Ta", "6c", 0, 0, 0.3506], ["Ta", "6c", 0, 0, 0.4544], ["Zn", "3a", 0, 0, 0], ["Zn", "18h", 0.1641, 0.8359, 0.7419]], "relaxed_in": "r²SCAN", "starting_structure": "a calculated one from the Materials Project", "slab": {"atoms": 78, "thickness_A": 12.9, "surface_cell": {"a": 9.55, "b": 10.03, "gamma": 74.8}}}, "values": {"mean_surface_energy_J_per_m2": 2.43, "work_function_eV": [4.48, 4.08], "mean_tensile_surface_stress_averaged_over_directions_N_per_m": 2.1, "outer_atoms_move_out_from_slab_middle_A": [{"Ta": -0.38}, {"Ta": -0.32}]}, "ground_state": {"method": "r²SCAN", "program": "dft", "energy_above_hull_meV_per_atom": 0, "magnetic_order": "none"}, "notes_on_the_results": {"notes": ["The cut breaks 34.6 Ta–Zn (2.80 to 2.97 Å), 16.2 Ta–Ta (2.90 to 3.17 Å) and 10.8 Zn–Zn (2.47 to 2.55 Å) bonds per nm², for the two new faces together.", "Another cut of this face gives 2.41 J/m², as the mean of its two sides.", "Another cut of this face gives 2.43 J/m²."]}, "run_times": {"this_property": ["The learned potential PET-OMat, first guess at the structure, which DFT may not use (13 atoms): 17 s on 4 vCPUs (AMD EPYC).", "The learned potential PET-OMat, screening and relaxations of candidate slabs, 3 runs (at most 112 atoms): from 65 s (1 face) to 3.5 min (13 faces) on 16 vCPUs (AMD EPYC), summing to 6.1 min.", "r²SCAN relaxation in a fixed cell (26 atoms, 64 k-points, cell with vacuum, 5 steps): 87 s on 4 vCPUs (Intel Xeon 6975P-C).", "r²SCAN relaxation in a fixed cell, 2 runs (39 atoms, 32 k-points, cell with vacuum): 44 s (7 steps) and 1.9 min (6 steps) on 16 vCPUs (AMD EPYC).", "r²SCAN single point, 3 runs: from 79 s (26 atoms, 121 k-points, cell with vacuum) to 2.4 min (13 atoms, 1,056 k-points) on 4 vCPUs (Intel Xeon), summing to 5.9 min.", "r²SCAN single point, 2 runs: 29 s (13 atoms, 968 k-points) and 55 s (39 atoms, 66 k-points, cell with vacuum) on 16 vCPUs.", "r²SCAN single point (39 atoms, 66 k-points, cell with vacuum): 6 s on one H100 GPU.", "r²SCAN relaxation in a fixed cell, 2 runs (78 atoms, 16 k-points, cell with vacuum): 3.9 min (7 steps) and 6.4 min (6 steps) on 16 vCPUs (Intel Xeon).", "r²SCAN single point, 3 runs: from 53 s (26 atoms, 576 k-points) to 7.2 min (78 atoms, 36 k-points, cell with vacuum) on 16 vCPUs, summing to 11 min.", "Together these used 8.9 vCPU-hours and 6 s of an H100.", "These runs were for 5 cuts of its faces together."]}}